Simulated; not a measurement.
{"property": "capture of carriers at a defect's level", "host": "zinc-blende ZnS", "formula": "ZnS", "space_group": "F-43m", "defect": "a vacancy of S", "symbol": "v_S", "level": "(0/-1)", "series": ["Capture at the levels of v_S in zinc-blende ZnS", "Capture at the (0/-1) level of v_S in zinc-blende ZnS, alone and with a neighbouring defect", "Capture at the (0/-1) level of defects on a site of S in zinc-blende ZnS", "Capture at the (0/-1) level of a vacancy on an anion's site, in several hosts"], "method": "Every value is calculated by DFT, and not measured, in our plane-wave PAW DFT code. Each is under its method's name: the screened hybrid HSE06; DD-r²SCAN, which is r²SCAN with a share of 1/ε∞ = 0.184 of unscreened exact exchange; the middle-range hybrid HISS; or plain r²SCAN, whose gap is too narrow. The cell has 216 sites, on r²SCAN's lattice, with one mean-value k-point and smooth cutoffs centred on 300 eV (HSE06 and HISS) and 360 eV (DD-r²SCAN and r²SCAN). Each charge's start came from a search of many sites, shapes and spins in r²SCAN and HSE06, on an earlier build. HSE06 relaxed those starts. To find two states that a downhill path joins, one charge's structure is then given the other charge and relaxed. Each method relaxed both states at those spins, and followed each along the line through the minima, with closed shells kept unpolarised. Lower electronic states were searched for at both minima's structures, and not at the other points. The points take a looser SCF tolerance than the default, which moved a test's energy by under 0.2 meV. Where the carrier leaves its orbital on the defect, the difference of the two curves is extended as a straight line. Levels have Kumagai and Oba's correction (Phys. Rev. B 89, 195205), and count from that method's own band edges. The ions beyond the cell are added, as a second vibration that a point charge displaces, to the relaxation energies, Huang–Rhys factors, light, barriers and cross-sections. Cross-sections follow Alkauskas, Yan and Van de Walle (Phys. Rev. B 90, 075202), on each method's anharmonic curves. All take HSE06's electron–phonon coupling with the bands within 26 meV of the edge, uncorrected for the cell's charge, and a point charge's Sommerfeld factor at HSE06's harmonic mean mass. That analysis is by our own code. There is no spin–orbit coupling, dispersion term, vibrational entropy or narrowing of the gap by vibrations.", "lab_check": {"result": "This kind missed most of the marks that were set before it was compared with measurements. Only its levels passed. The figures are HSE06's, mostly for Si, Ge and GaN, and no gate oxide or silicon nitride was checked.", "levels": "Passed in HSE06 and DD-r²SCAN, and missed in the other two. 55 of 57 were found, and missed by 0.13 eV on average (10% of the gap), and by up to 0.67. DD-r²SCAN's missed by 0.13, HISS's by 0.18 and r²SCAN's by 0.28. Differences within a host missed by 0.14 eV, which is 90% of their mean size, though those over 0.2 eV had the right sign in 93% of pairs. The only three in oxides (Ga₂O₃ and ZnO) were all about 0.4 eV too shallow (34 to 71% of their depth). HSE06's gaps of GaN and AlN are 8% too narrow, and the other hybrids' 5 to 16% too wide. Oxides' gaps may be further off.", "relaxation_energies": "Missed. 20 were too large by 0.17 eV on average (53% of the measured mean), as an offset and not a factor, and the other hybrids' were larger still. In GaN about 0.07 eV of that comes from how the measured ones are defined. Changes within a host were good to 28%, and those over 0.1 eV had the right sign in 96% of pairs. Ten phonon energies were 37% too low, largely as they leave out the ions beyond the cell.", "light": "Missed. All 16 energies were too low, by 0.45 eV on average (17%; DD-r²SCAN's missed by 12% and HISS's by 11%) and by up to 1.3 in ZnO, though changes over 0.2 eV within a host all had the right sign. Ten widths in GaN were within 11% on average, but their order was unreliable.", "cross_sections": "Missed badly. 30 of 44 got a value. The 16 that release under three times their relaxation energy were off by a median factor of 10, and by up to 10⁵. The other 14 were off by a median factor of about 6,000, and by up to 10¹⁰ or more, nearly all too low, as were all 7 at attractive centres.", "barriers": "Missed. The cross-sections' own had a value for only 11, which missed by 0.02 eV on average, or as much as their size. Of the 16 classical barriers on the curves, 8 were under 0.1 eV, and the rest were 0.12 to 2.3 eV. So a high barrier or a small cross-section here doesn't show that the real capture is slow."}, "known_error": "A random sample, of 69 levels of 25 defects, was repeated in HSE06 in a cell about twice as large, at one k-point. In gaps over 2 eV the levels moved by 0.3% of the gap on average, the relaxation energies by 1.5% of their mean and the barriers by 5% of theirs. In narrower gaps those were 1.3%, 7% and 27%, the last mostly in a few cases. Cross-sections typically moved under twofold, but at worst by over 10⁵ (in Ge). By the later, fuller set of those repeats, about one in nine distances between the minima, and one in seven Huang–Rhys factors, moved by 10% or more. Searching 26 crossings in all coordinates changed their barriers by about 20% of their mean, and lowered 5 by over 0.1 eV. In a small cell, VASP's HSE06 repeated 172 sums of the two relaxation energies to 0.3% of their mean in the wider gaps, and to 0.5% in the narrower. In one more it ended in another electronic state, and was 55% higher. A barrier that rests on an extended curve is rough. Searching 61 defects again, with three times the random moves, found a lower state at 7 of their 183 stable charges (4%).", "definitions": "Q is the mass-weighted distance along the straight line from the higher charge's minimum (x = 0) to the lower's (x = 1). A charge's relaxation energy is its energy at the other's structure above its own minimum. Its phonon energy is from the cell's curvature along Q about that minimum, and its Huang–Rhys factor counts the phonons in its relaxation. A barrier on the curves is the least classical energy at which the two states meet, with the carrier at its band's edge. Tunnelling or a crossing off the line can make a real activation energy far lower, and a repulsive centre's field adds to it. Marcus's is (released − λ)²/4λ, for the mean relaxation energy λ, where the two are within twofold. A capture is inverted if it releases more than the final charge's relaxation energy. Light's energies are vertical ones, between the level and that band's edge. They're given where they lie in the gap and both charges keep the carrier on the defect, and don't show that it glows. A width is at half height, for a Gaussian. It takes one vibration along the line for all those in the cell, and so is narrower than they would give wherever soft and stiff ones both take part. A cross-section is for direct capture by many phonons alone, into one final structure, and is the coefficient over √(3kT/m), with the density-of-states mass. It leaves out capture through excited or hydrogen-like states, other vibrations, Auger capture and light, so a real one can be far larger. The carrier is taken to be in its band, though many oxides trap holes by themselves. A host's atom between the sites, with an empty site beside it, has sometimes just swung aside by about 1 Å, with its bonds whole. A small v is a vacancy.", "band_gap_eV": {"HSE06": 3.38, "DD-r²SCAN": 3.94, "HISS": 3.92, "r²SCAN": 2.71}, "level_above_valence_band_eV": {"HSE06": 3.1, "DD-r²SCAN": 3.28, "HISS": 3.51, "r²SCAN": 2.47}, "distance_between_the_minima_u½Å": {"HSE06": 5.73, "DD-r²SCAN": 5.97, "HISS": 5.96, "r²SCAN": 5.93}, "longest_move_of_an_atom_Å": {"HSE06": 0.3, "DD-r²SCAN": 0.32, "HISS": 0.32, "r²SCAN": 0.32}, "part_of_each_relaxation_energy_from_ions_beyond_the_cell_eV": 0.08, "states": [{"charge": 0, "net_spin_μB": 0, "structure_in_HSE06": "A 4-fold site of S is empty.", "relaxation_energy_eV": {"HSE06": 0.79, "DD-r²SCAN": 0.86, "HISS": 0.91, "r²SCAN": 0.76}, "phonon_energy_meV": {"HSE06": 13, "DD-r²SCAN": 13, "HISS": 14, "r²SCAN": 13}, "Huang_Rhys_factor": {"HSE06": 55.0, "DD-r²SCAN": 60.0, "HISS": 62.0, "r²SCAN": 55.0}}, {"charge": -1, "net_spin_μB": 1, "structure_in_HSE06": "A 4-fold site of S is empty. Of the host's other atoms, these have drawn together: Zn–Zn from 3.81 to 2.72 Å and Zn–Zn from 3.81 to 2.71 Å.", "relaxation_is_a_rough_one_from_an_extended_curve_in": "HSE06, DD-r²SCAN, HISS and r²SCAN", "relaxation_energy_eV": {"HSE06": 0.76, "DD-r²SCAN": 0.86, "HISS": 0.86, "r²SCAN": 0.74}, "phonon_energy_meV": {"HSE06": 15, "DD-r²SCAN": 16, "HISS": 16, "r²SCAN": 15}, "Huang_Rhys_factor": {"HSE06": 46.0, "DD-r²SCAN": 51.0, "HISS": 51.0, "r²SCAN": 45.0}}], "electron_capture": {"reaction": "v_S(0) + e⁻ → v_S(-1)", "centre": "neutral", "energy_released_eV": {"HSE06": 0.28, "DD-r²SCAN": 0.65, "HISS": 0.41, "r²SCAN": 0.24}, "barrier_rests_on_an_extended_curve_in": "DD-r²SCAN", "barrier_on_the_curves_eV": {"HSE06": 0.09, "DD-r²SCAN": 0.01, "HISS": 0.07}, "Marcus's_barrier_eV": {"HSE06": 0.08, "DD-r²SCAN": 0.01, "HISS": 0.06, "r²SCAN": 0.09}, "absorbed_light_that_frees_the_carrier_eV": {"HSE06": 1.06, "DD-r²SCAN": 1.51, "HISS": 1.32, "r²SCAN": 1.0}, "doubts_on_the_cross_section": "The coupling along the line is very weak, as it is where symmetry forbids it, so other vibrations, or a band just past the edge, may carry the capture.", "direct_multiphonon_cross_section_at_300_K_cm²": {"HSE06": 4.5e-19, "DD-r²SCAN": 1.3e-17, "HISS": 1.3e-18, "r²SCAN": 3.1e-19}, "its_range_among_the_hybrids_in_decades": 1.5, "in_HSE06": {"coupling_eV_per_u½Å": 0.0005, "coupling_taken_at": "v_S(-1)", "Sommerfeld_factor_at_300_K": 1.0, "coefficient_at_300_K_cm³_per_s": 1.2e-11, "cross_section_cm²": {"150 K": 4.8e-20, "450 K": 8.7e-19}, "its_activation_energy_near_300_K_eV": 0.06}}, "hole_capture": {"reaction": "v_S(-1) + h⁺ → v_S(0)", "centre": "attractive", "energy_released_eV": {"HSE06": 3.1, "DD-r²SCAN": 3.28, "HISS": 3.51, "r²SCAN": 2.47}, "barrier_on_the_curves_eV": {"HSE06": "over 2.5", "DD-r²SCAN": "over 2.5", "HISS": "over 2.5"}, "Marcus's_barrier_eV": {"HSE06": 1.75, "DD-r²SCAN": 1.71, "HISS": 1.95, "r²SCAN": 0.98}, "emitted_light_eV": {"HSE06": 2.31, "DD-r²SCAN": 2.43, "HISS": 2.6, "r²SCAN": 1.71}, "its_width_at_0_K_eV": {"HSE06": 0.27, "DD-r²SCAN": 0.27, "HISS": 0.28, "r²SCAN": 0.25}, "doubts_on_the_cross_section": "In HSE06 the capture releases over three times its relaxation energy, where one vibration gives far too little, and other routes usually take over. An attractive centre often captures much faster through its hydrogen-like states.", "direct_multiphonon_cross_section_at_300_K_cm²": {"HSE06": "under 1e-24", "DD-r²SCAN": "under 1e-24", "HISS": "under 1e-24", "r²SCAN": "under 1e-24"}, "in_HSE06": {"coupling_eV_per_u½Å": 0.0075, "coupling_taken_at": "v_S(-1)", "Sommerfeld_factor_at_300_K": 12.0}}, "agreement_between_methods": {"the_level_lies": {"in the gap's upper half": "HSE06, DD-r²SCAN, HISS and r²SCAN"}, "the_lower_barrier_on_the_curves_is": {"the electron's": "HSE06, DD-r²SCAN, HISS and r²SCAN"}, "the_electron's_capture_is": {"not inverted": "HSE06, DD-r²SCAN, HISS and r²SCAN"}, "the_hole's_capture_is": {"inverted": "HSE06, DD-r²SCAN, HISS and r²SCAN"}, "range_of_λ_among_the_hybrids_as_percent_of_its_mean": 13}, "atoms_in_HSE06": {"orbital_that_takes_the_carrier": "By Löwdin's projections at x = 0.5 and one k-point, which can make like atoms differ, it has 18% on Zn4 (mostly s), 16% on Zn3 (mostly s), 16% on Zn1 (mostly s) and 15% on Zn2 (mostly s), and 3% on the half of the atoms that is furthest from the defect.", "bonds_and_near_distances_that_change_most_Å_from_0_to_-1": ["Zn2–Zn4 3.245 → 2.714", "Zn1–Zn3 3.231 → 2.715", "S3–Zn2 2.378 → 2.544", "S2–Zn3 2.376 → 2.538", "S4–Zn4 2.374 → 2.535", "Zn1–S1 2.381 → 2.539", "Zn2–Zn3 3.239 → 3.194", "Zn4–Zn3 3.255 → 3.217", "Zn1–Zn2 3.220 → 3.192"], "shortest_distances_between_a_vacancy's_neighbours_Å": ["Zn–Zn 3.23 → 2.72 (3.81 in the perfect crystal)", "Zn–Zn 3.25 → 2.71 (3.81 in the perfect crystal)", "Zn–Zn 3.22 → 3.19 (3.81 in the perfect crystal)", "Zn–Zn 3.24 → 3.19 (3.81 in the perfect crystal)", "Zn–Zn 3.24 → 3.22 (3.81 in the perfect crystal)", "Zn–Zn 3.26 → 3.22 (3.81 in the perfect crystal)"], "columns": "atom | place at x = 0, in Å from the defect's middle | move to x = 1, in Å | moments at x = 0 and 1, in μB", "nearest_atoms": ["Zn1 | 1.14 -1.14 1.14 | -0.18 0.18 0.15 | 0.00 0.15", "Zn2 | -1.14 -1.14 -1.14 | 0.19 0.19 -0.14 | 0.00 0.15", "Zn3 | -1.15 1.15 1.15 | 0.18 -0.19 0.13 | 0.00 0.15", "Zn4 | 1.15 1.15 -1.15 | -0.19 -0.18 -0.14 | 0.00 0.15", "S1 | 2.62 -2.62 0.01 | -0.08 0.08 0.06 | 0.00 0.00", "S2 | -2.62 2.62 0.01 | 0.09 -0.09 0.06 | 0.00 0.00", "S3 | -2.62 -2.62 -0.01 | 0.09 0.09 -0.06 | 0.00 0.00", "S4 | 2.62 2.62 -0.01 | -0.09 -0.09 -0.06 | 0.00 0.00"]}, "curves_in_HSE06": {"columns": "x | Q in u½Å | the cell's energy in eV above its own minimum, of v_S(0) | of v_S(-1). Brackets mark a point that the curve leaves out, as one charge's electrons are changing their state there or before it, and a dash one that wasn't obtained.", "points": ["-1.85 | -10.57 | 2.632 | (3.386)", "-1.39 | -7.97 | 1.423 | (2.159)", "-0.93 | -5.33 | 0.612 | (1.318)", "-0.45 | -2.59 | 0.141 | (0.801)", "0.00 | 0.00 | 0.000 | (0.590)", "0.25 | 1.43 | 0.042 | 0.404", "0.50 | 2.86 | 0.171 | 0.197", "0.75 | 4.29 | 0.388 | 0.054", "1.00 | 5.73 | 0.705 | 0.000", "1.42 | 8.11 | 1.499 | 0.189", "1.72 | 9.86 | 2.370 | 0.653", "2.00 | 11.46 | 3.512 | 1.465", "2.25 | 12.90 | 4.981 | 2.683"]}, "host_crystal": {"primitive_cell_Å": ["2.6951 -2.6951 0.0000", "-2.6951 0.0000 -2.6951", "2.6951 2.6951 0.0000"], "supercell_matrix": [[-3, 0, 3], [-3, 0, -3], [-3, -6, -3]], "nearest_image_Å": 16.2, "means_over_directions_in_r²SCAN": {"optical_permittivity": 5.43, "static_permittivity": 8.53, "mean_longitudinal_optical_phonon_meV": 42}, "masses_of_one_band_and_valley_in_HSE06": {"electron": {"density_of_states": 0.2, "harmonic_mean": 0.2}, "hole": {"density_of_states": 1.0, "harmonic_mean": 0.39}}}, "run_times": ["HSE06 relaxation and search for lower electronic states in our DFT code, 3 runs (215 atoms): 23 to 26 s each on one H100.", "HSE06 in our DFT code: both charges' relaxations, the points of both curves, and the searches for lower electronic states (215 atoms): 249 s on one H100.", "HSE06 relaxation of the perfect supercell, and band edges in the primitive cell, in our DFT code (216 atoms): 21 s on one H200.", "HSE06 electron–phonon couplings with the band edges in our DFT code (215 atoms): 165 s on one H100.", "DD-r²SCAN in our DFT code: both charges' relaxations, the points of both curves, and the searches for lower electronic states (215 atoms): 334 s on one H100.", "DD-r²SCAN relaxation of the perfect supercell, and band edges in the primitive cell, in our DFT code (216 atoms): 14 s on one H200.", "HISS in our DFT code: both charges' relaxations, the points of both curves, and the searches for lower electronic states (215 atoms): 243 s on one H100.", "HISS relaxation of the perfect supercell, and band edges in the primitive cell, in our DFT code (216 atoms): 30 s on one H200.", "r²SCAN in our DFT code: both charges' relaxations, the points of both curves, and the searches for lower electronic states (215 atoms): 1,061 s on 32 vCPUs (AMD EPYC).", "r²SCAN relaxation of the perfect supercell, and band edges in the primitive cell, in our DFT code (216 atoms): 44 s on 32 vCPUs (Intel Xeon)."]}